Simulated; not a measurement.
{"formula": "Rh2CoSb", "space_group": "I4/mmm", "property": "magnetic moments under pressure", "method": {"name": "r²SCAN, from cells of slightly less and more volume with the shape and atoms relaxed, at 0 K", "program": "dft", "known_error": "In our tests of r²SCAN on three strongly magnetic metals, the net moment's fall with pressure was within 12% of the measured one in two of them, but three times too small in YFe₂, and in 29 crystals whose d ln m/d ln V was 1 or more, another meta-GGA found no magnetic order in half, and typically differed by a factor of two in the rest."}, "notes": ["The values leave out spin–orbit coupling.", "The remaining notes are on the crystal's structure and ground state.", "r²SCAN puts the magnetic metals Cr, Fe and Co too low in energy beside many of their compounds, so one that has been made can seem unstable, most of all where that element is among its competing phases.", "r²SCAN can give a metal moments that are too large, or that the real one lacks, and can choose the wrong order."], "values": {"log_moment_slope_with_log_volume": 0.55, "hydrostatic_bulk_modulus_GPa": 201}, "structure": {"cell": {"a": 4.026, "c": 7.189}, "sites": [["Rh", "4d", 0, 0.5, 0.25], ["Co", "2a", 0, 0, 0], ["Sb", "2b", 0, 0, 0.5]], "relaxed_in": "r²SCAN", "starting_structure": "a calculated one from the Materials Cloud three-dimensional crystals database, as copied in the data set Massive Atomic Diversity"}, "ground_state": {"method": "r²SCAN", "program": "dft", "energy_above_hull_meV_per_atom": 46, "magnetic_order": "ferromagnetic"}, "notes_on_the_results": {"notes": ["With 2% less and more volume (steps of 0.02 in ln V), and the shape and atoms relaxed, in the same magnetic order, the pressure changes by +4.22 and −3.80 GPa, which is a bulk modulus of 201 GPa. Each 1% of volume changes a by 0.37% and c by 0.25%.", "The integral of the spin density's size, which is 0.65 μB per atom, changes by −1.09% when squeezed and by +1.12% when stretched, so d ln m/d ln V is 0.55. The net moment changes by −0.023 and +0.024 μB per formula unit."]}, "run_times": {"this_property": ["r²SCAN relaxation in a fixed cell, 7 runs (4 atoms, 3,888 k-points, spin-polarised, 1 step): 7 to 11 s each on 16 vCPUs (AMD EPYC), summing to 64 s."]}}